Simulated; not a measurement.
{"material": "amorphous Sr₀.₈Si₀.₂O₁.₂ on 4H-SiC", "family": "amorphous insulators on GaN and silicon carbide", "design": {"channel": "4H-SiC", "host": "Sr", "guest": "Si", "share": 0.2, "nitrogen": 0}, "what": "one cell of amorphous Sr₀.₈Si₀.₂O₁.₂", "formula": "Sr36O54Si9", "method": "Quenched from the melt with the learned potential PET-MAD, which also gave the vibrations, and relaxed with its cell in r²SCAN (our DFT code). The gap with vibrations is from one snapshot, so its difference from the gap at rest is noisy. A gap is at Γ. It passes over one filled level for every 20 anions, and up to as many empty ones that are spread over fewer than ten atoms. Our DFT code is version 0.2.0, and VASP is version 6.6.1, in our patched build r10. PET-MAD gives forces in two ways, as the gradient of its energy and by a quicker direct prediction, which needn't agree with it. This cell was quenched with the gradient, and the glasses in the method's own check against measurements with the direct forces. The optical permittivity is from r²SCAN in VASP.", "check_against_measurements": {"summary": "Barriers for holes were compared with 18 photoemission values from three groups, mostly of simple oxides on GaN. A change of insulator within one group's values was 0.63 eV off, against 1.03 eV for predicting no change, but among the metal oxides alone it was hardly better than predicting no change. Barriers for electrons failed the same check (1.6 eV off, no better than no change), and oxynitrides, the interface's own dipole and the other properties are unchecked.", "properties": {"barrier for holes": {"bar": "missed, with an error in a change of 0.63 eV, where 0.5 was allowed and predicting no change gives 1.03", "least_change_taken_as_resolved": "0.65 eV"}}, "failed": {"barrier for electrons": "an error in a change of 1.63 eV, against a bar of 0.50 and 1.60 for predicting no change"}}, "known_limit": "Against 12 measured cases on GaN and SiC, ten of this method's conduction edges were within about 0.8 eV, as often high as low. MgO's was about 3 eV too low, and that of an oxide of Al and Ti 1.5 eV too high. So a change in the barrier for electrons between insulators was no better than predicting none.", "caveats": ["By our own rule, a cell is partly crystallised if its cations' strongest Bragg peak is over half a perfect crystal's. Glassy ones have 0.15 to 0.4 of it, and some lie between.", "The hybrid's gaps of these glasses can miss those of real films by about 2 eV either way. Silica's is 9.9 eV against a measured 8.9 (Afanas'ev and Stesmans, 2000), and MgO's barriers on GaN are 2.3 eV for holes and 0.1 for electrons, against a measured 1.2 and 2.8 (Supardan and colleagues, 2019)."], "quench_ps": 13.8, "partly_crystallised": false, "density_g_cm3": 3.986, "optical_permittivity_zz": 2.935, "gap_ev": {"r2scan": 3.098, "hse06": 4.065, "dielectric_dependent_pbe0": 5.571, "dielectric_dependent_pbe0_with_vibrations": 5.32}, "cations": {"Si": {"anions_around": 4.0, "median_bond_angstrom": 1.639}, "Sr": {"anions_around": 5.556, "median_bond_angstrom": 2.521}}, "largest_force_left_ev_angstrom": 0.019, "structure_from_learned_potential": {"lattice_angstrom": [[12.101, 0.0, 0.0], [0.0, 12.101, 0.0], [0.0, 0.0, 12.101]], "sites_fractional": [["O", 0.1959, 0.3294, 0.9586], ["Si", 0.4607, 0.8582, 0.7536], ["Sr", 0.015, 0.3619, 0.7626], ["O", 0.1495, 0.8254, 0.9138], ["O", 0.0811, 0.467, 0.1615], ["Sr", 0.7646, 0.9149, 0.7693], ["O", 0.7446, 0.3583, 0.9096], ["Si", 0.6053, 0.1842, 0.4683], ["Sr", 0.0296, 0.9899, 0.0913], ["O", 0.2209, 0.1603, 0.5189], ["Sr", 0.6941, 0.7052, 0.3062], ["O", 0.7608, 0.7358, 0.9182], ["Sr", 0.3554, 0.2633, 0.4226], ["O", 0.6887, 0.1097, 0.7937], ["O", 0.2149, 0.894, 0.1107], ["Sr", 0.1365, 0.5228, 0.978], ["O", 0.9809, 0.2789, 0.2845], ["O", 0.1009, 0.0982, 0.2525], ["Sr", 0.8473, 0.1633, 0.6067], ["O", 0.5505, 0.2934, 0.9944], ["Sr", 0.5327, 0.1032, 0.9174], ["Sr", 0.8938, 0.4392, 0.2062], ["O", 0.8411, 0.8284, 0.2537], ["O", 0.5983, 0.5057, 0.983], ["Sr", 0.8314, 0.9377, 0.4158], ["O", 0.3199, 0.9304, 0.3726], ["O", 0.1365, 0.874, 0.635], ["O", 0.7044, 0.3642, 0.1308], ["Sr", 0.8644, 0.6577, 0.544], ["Sr", 0.633, 0.3023, 0.739], ["Si", 0.4732, 0.5999, 0.3859], ["Sr", 0.3464, 0.765, 0.22], ["O", 0.4072, 0.5891, 0.5033], ["O", 0.489, 0.7351, 0.3726], ["O", 0.6566, 0.021, 0.0678], ["O", 0.4903, 0.1342, 0.5166], ["O", 0.54, 0.9989, 0.2514], ["Sr", 0.7798, 0.5475, 0.8375], ["O", 0.7205, 0.5483, 0.6463], ["O", 0.6866, 0.0822, 0.4307], ["O", 0.5877, 0.817, 0.1236], ["Sr", 0.8169, 0.1581, 0.9324], ["Si", 0.2108, 0.2073, 0.9034], ["O", 0.9593, 0.1075, 0.4186], ["Sr", 0.001, 0.715, 0.2846], ["Sr", 0.1513, 0.28, 0.1518], ["Si", 0.9767, 0.1444, 0.2903], ["O", 0.2238, 0.409, 0.4688], ["Sr", 0.0707, 0.2935, 0.4771], ["Sr", 0.7488, 0.4316, 0.4846], ["O", 0.4108, 0.5537, 0.2751], ["Sr", 0.5129, 0.9375, 0.4408], ["O", 0.9913, 0.8182, 0.4806], ["O", 0.4076, 0.8088, 0.6396], ["Sr", 0.3012, 0.9632, 0.9321], ["Sr", 0.217, 0.5128, 0.3034], ["O", 0.1941, 0.6998, 0.3309], ["O", 0.0324, 0.7716, 0.0853], ["O", 0.9339, 0.9726, 0.6292], ["O", 0.1704, 0.2057, 0.7757], ["Sr", 0.3261, 0.0545, 0.2165], ["Sr", 0.7919, 0.8644, 0.0703], ["O", 0.92, 0.3527, 0.5861], ["Sr", 0.9586, 0.743, 0.8894], ["O", 0.7148, 0.7885, 0.4912], ["Si", 0.557, 0.9486, 0.1284], ["O", 0.594, 0.541, 0.3927], ["Sr", 0.2797, 0.7691, 0.4877], ["Si", 0.0042, 0.8571, 0.6101], ["Sr", 0.0449, 0.0408, 0.7927], ["Si", 0.161, 0.7869, 0.0458], ["Sr", 0.5668, 0.7097, 0.9497], ["Sr", 0.2428, 0.7205, 0.7715], ["O", 0.3409, 0.172, 0.904], ["O", 0.5895, 0.8199, 0.7582], ["O", 0.6744, 0.2605, 0.5547], ["Sr", 0.3496, 0.1495, 0.6757], ["Sr", 0.5074, 0.3845, 0.2158], ["O", 0.2685, 0.5316, 0.8041], ["O", 0.4401, 0.3273, 0.7196], ["Sr", 0.6894, 0.1476, 0.2296], ["O", 0.9286, 0.1922, 0.7855], ["O", 0.4013, 0.7958, 0.8593], ["O", 0.9038, 0.9653, 0.9274], ["O", 0.4342, 0.9886, 0.7706], ["Si", 0.6526, 0.3824, 0.0056], ["Sr", 0.3244, 0.4603, 0.6284], ["O", 0.9465, 0.7675, 0.6926], ["O", 0.2397, 0.681, 0.0589], ["O", 0.9744, 0.5406, 0.8668], ["Sr", 0.3907, 0.3888, 0.8978], ["O", 0.8594, 0.5697, 0.3532], ["O", 0.3343, 0.2678, 0.228], ["Sr", 0.582, 0.6845, 0.5946], ["Sr", 0.1448, 0.0047, 0.4468], ["O", 0.4432, 0.9755, 0.0623], ["O", 0.8857, 0.0955, 0.2034], ["O", 0.1437, 0.114, 0.9772], ["O", 0.5774, 0.2616, 0.3592]]}, "structure_after_r2scan": {"lattice_angstrom": [[12.33, 0.356, -0.272], [0.356, 11.952, -0.116], [-0.272, -0.116, 12.09]], "sites_fractional": [["O", 0.1648, 0.3256, 0.9547], ["Si", 0.4578, 0.8691, 0.7395], ["Sr", 0.0216, 0.361, 0.7672], ["O", 0.1426, 0.8244, 0.9132], ["O", 0.0711, 0.4758, 0.1757], ["Sr", 0.7467, 0.9205, 0.7777], ["O", 0.7135, 0.351, 0.9012], ["Si", 0.6133, 0.1885, 0.4701], ["Sr", 0.0316, 0.9828, 0.0887], ["O", 0.2216, 0.1641, 0.5067], ["Sr", 0.7002, 0.705, 0.3125], ["O", 0.7601, 0.7445, 0.9178], ["Sr", 0.3587, 0.2573, 0.4206], ["O", 0.6725, 0.103, 0.8154], ["O", 0.2189, 0.8877, 0.1069], ["Sr", 0.1183, 0.5257, 0.9918], ["O", 0.9675, 0.2781, 0.276], ["O", 0.0965, 0.098, 0.2482], ["Sr", 0.8677, 0.1691, 0.594], ["O", 0.5271, 0.3235, 0.0038], ["Sr", 0.5203, 0.1118, 0.9327], ["Sr", 0.8819, 0.4457, 0.2051], ["O", 0.847, 0.8181, 0.2579], ["O", 0.6142, 0.5261, 0.9949], ["Sr", 0.8402, 0.9322, 0.4209], ["O", 0.3254, 0.9377, 0.3603], ["O", 0.1556, 0.8785, 0.6184], ["O", 0.7034, 0.3531, 0.126], ["Sr", 0.8806, 0.6563, 0.5521], ["Sr", 0.6117, 0.2758, 0.7328], ["Si", 0.4846, 0.6009, 0.3929], ["Sr", 0.35, 0.7629, 0.2221], ["O", 0.421, 0.5935, 0.5092], ["O", 0.4931, 0.7371, 0.377], ["O", 0.6486, 0.0216, 0.0745], ["O", 0.5069, 0.1451, 0.5282], ["O", 0.53, 0.0113, 0.2473], ["Sr", 0.7705, 0.5417, 0.8453], ["O", 0.741, 0.5639, 0.6494], ["O", 0.6937, 0.0831, 0.4297], ["O", 0.6046, 0.8167, 0.138], ["Sr", 0.8136, 0.1652, 0.9349], ["Si", 0.1981, 0.1972, 0.9135], ["O", 0.9607, 0.1065, 0.4119], ["Sr", 0.0098, 0.702, 0.2861], ["Sr", 0.1368, 0.28, 0.153], ["Si", 0.9722, 0.142, 0.2838], ["O", 0.2327, 0.4133, 0.465], ["Sr", 0.0772, 0.3069, 0.4618], ["Sr", 0.7599, 0.4361, 0.4936], ["O", 0.4211, 0.5511, 0.2825], ["Sr", 0.5179, 0.9445, 0.4384], ["O", 0.0006, 0.8058, 0.4776], ["O", 0.4409, 0.86, 0.6057], ["Sr", 0.2986, 0.9511, 0.9238], ["Sr", 0.2319, 0.5124, 0.2996], ["O", 0.2057, 0.705, 0.3297], ["O", 0.0429, 0.761, 0.0821], ["O", 0.944, 0.9621, 0.627], ["O", 0.1685, 0.1792, 0.7825], ["Sr", 0.3227, 0.0536, 0.2021], ["Sr", 0.7942, 0.8696, 0.078], ["O", 0.9375, 0.3523, 0.5818], ["Sr", 0.9512, 0.7438, 0.8865], ["O", 0.7265, 0.7941, 0.4977], ["Si", 0.5576, 0.9468, 0.1321], ["O", 0.6073, 0.5462, 0.4052], ["Sr", 0.3005, 0.7777, 0.4871], ["Si", 0.0269, 0.8513, 0.6036], ["Sr", 0.0343, 0.0319, 0.8004], ["Si", 0.1659, 0.7802, 0.0422], ["Sr", 0.5686, 0.725, 0.9512], ["Sr", 0.208, 0.7112, 0.7639], ["O", 0.3278, 0.1719, 0.9355], ["O", 0.5824, 0.8212, 0.7691], ["O", 0.6863, 0.2646, 0.5554], ["Sr", 0.3368, 0.1418, 0.6714], ["Sr", 0.4979, 0.3758, 0.2095], ["O", 0.2357, 0.5173, 0.7929], ["O", 0.4202, 0.3163, 0.726], ["Sr", 0.6925, 0.1487, 0.2318], ["O", 0.9207, 0.1948, 0.7865], ["O", 0.3809, 0.7892, 0.8087], ["O", 0.8988, 0.9623, 0.9277], ["O", 0.43, 0.9961, 0.7857], ["Si", 0.6408, 0.3907, 0.0067], ["Sr", 0.3283, 0.4678, 0.6256], ["O", 0.0035, 0.7542, 0.6923], ["O", 0.2482, 0.6709, 0.0512], ["O", 0.9605, 0.5361, 0.8769], ["Sr", 0.3568, 0.3832, 0.8971], ["O", 0.8618, 0.5664, 0.3622], ["O", 0.3213, 0.2771, 0.2267], ["Sr", 0.5969, 0.6961, 0.5936], ["Sr", 0.1508, 0.0041, 0.435], ["O", 0.4467, 0.9532, 0.053], ["O", 0.8841, 0.0879, 0.1959], ["O", 0.1352, 0.108, 0.9857], ["O", 0.5734, 0.2623, 0.3606]]}, "run_times": ["r²SCAN and HSE06 on the channel's crystal in our DFT code (8 atoms): 8 s on 16 vCPUs (Intel Xeon).", "melt and quench of the insulator on the channel with PET-MAD, 10 runs (279 atoms): 828 to 8,291 s each on 16 vCPUs (AMD EPYC, Intel Xeon).", "r²SCAN relaxation of the stack in our DFT code, 10 runs (375 atoms): 219 to 902 s each on 16 vCPUs (AMD EPYC, Intel Xeon).", "melt, quench and vibrations of the glass with PET-MAD, on its energy's gradient, 6 runs (99 atoms): 2,998 to 3,094 s each on 4 vCPUs (AMD EPYC).", "r²SCAN relaxation of the glass in our DFT code, 6 runs (99 atoms): 210 to 465 s each on 16 vCPUs (AMD EPYC, Intel Xeon).", "levels of the glass in our DFT code, once with HSE06 and twice with dielectric-dependent PBE0, 6 runs (99 atoms): 215 to 635 s each on 16 vCPUs (AMD EPYC, Intel Xeon)."]}